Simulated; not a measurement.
{"fragment": "Ni(tmeda)(CH3)Cl", "formula": "NiC7H19N2Cl", "abbreviations": {"tmeda": "tetramethylethylenediamine, C6H16N2"}, "face": "NiAl(110)", "about": "Part of a network of reactions for the thermal atomic layer deposition of NiAl on itself. The slab was cut from the crystal at rev-vdW-DF2's lattice (a = 2.881 Å), and is 6.2 Å thick, with its lowest 50% of atoms held and Al and Ni outermost. In rev-vdW-DF2 it had the lowest surface energy of 8 endings of 5 low-index faces that aren't polar, each in its smallest cell, at chemical potentials midway between those of the film's equilibria with its two neighbouring solids. In rev-vdW-DF2's tests of this slab with Cl, CO and an adatom, a finer k-mesh than the energies' moved an energy of adsorption by up to 0.02 eV (1.2%), a wider cell (where the site was the same) by 0.01 eV (1.1%), and more held layers by 0.04 eV (2.9%), where the percentages are of those energies' mean size.", "method": "Plane-wave PAW DFT. rev-vdW-DF2 made the structures and vibrations, from starts that learned potentials proposed, and r²SCAN+rVV10, optB88-vdW and RPBE are single points on those structures. optB88-vdW is close kin to rev-vdW-DF2, so their agreement shows little, and RPBE has no dispersion, so it binds large fragments too weakly. A star marks what is adsorbed. Each fragment is alone in its cell on a clean face, where a film that grows is crowded and rough. Energies are electronic, with no zero-point energy unless they say so. The slab is Al56Ni56, with its lowest 56 atoms held, in a cell of 1.64 nm² by 25 Å, with a dipole correction. Its k-mesh is 2×2 shifted for structures and 3×3 for energies, which are extrapolated from a Gaussian smearing of 0.2 eV. Each energy had a search for lower electronic states. rev-vdW-DF2's also tested for a magnet, and the other methods have spin only where it found one. Free molecules and solids were relaxed in rev-vdW-DF2 too, in cells and meshes of their own, and each method has one cutoff for them and the slab. Atoms count as bonded within 1.22 times the sum of their covalent radii plus 0.1 Å, and hollows of different stacking aren't told apart. Wavenumbers are with the slab held still, so by the reduced mass the stretch of a bond to one of its atoms is too low, by up to about half where that atom is much the lighter.", "search": "The learned potential PET-MAD relaxed 112 starts, which were made by docking it at random sites. It then tried 96 changes to the lowest. Another learned potential relaxed 144 more starts. DFT relaxed 5 of the proposed structures.", "known_errors": ["Against 9 binding energies of H, O and small molecules on Ru, Rh and Ir, derived from measurements, the mean absolute error was 0.33 eV (29% of the mean size) in rev-vdW-DF2, 0.49 (43%) in r²SCAN+rVV10, 0.33 (29%) in optB88-vdW and 0.29 (25%) in RPBE. In rev-vdW-DF2, all of them were too strong. RPBE's error is mostly that of NH₃ and two alkanes, which it binds too weakly or not at all. In rev-vdW-DF2, 7 differences between them of over 0.2 eV (0.61 on average) were 25% off, and 100% had the right sign. So rev-vdW-DF2 missed our pass mark (0.2 eV and 25%, with differences under 50% off and 85% right in sign). Trends between faces are barely tested. No measured case had a halogen, a precursor or a large ligand, or was on Mo or a compound.", "In all 26 whole reactions that were checked against tabulated enthalpies (of metal halides, carbonyls and RuO₄), all four methods put the way from the gaseous precursor to the film too far uphill, by a mean 1.6 to 1.9 eV a molecule (47% to 57% of the mean size). Their spread doesn't show this error, and how it's shared among the steps is unknown.", "A random 75 early fragments were searched again, about three times as hard and from another seed. In rev-vdW-DF2 that found a state over 0.1 eV lower (3% of a mean formation energy) in 6 of them, by at most 0.8 eV. The larger ones among them had had about 50 to 65 starts on PET-MAD, where later ones have 112."], "first_starts_that_became_something_else_on_PET-MAD": {"Ni(tmeda)(CH3)* + Cl*": 16, "Ni(tmeda)* + CH3* + Cl*": 10}, "formation_energy_eV": {"reaction": "Ni(solid) + 7 CH4(g) + 2 NH3(g) + HCl(g) → Ni(tmeda)(CH3)Cl* + 8 H2(g)", "rev-vdW-DF2": 5.05, "r²SCAN+rVV10": 5.59, "optB88-vdW": 4.76, "RPBE": 8.38, "range": "3.62 eV, 61% of their mean size (0.83 eV without RPBE)", "signs": "agree"}, "in_rev-vdW-DF2": {"bonded": "Ni to 1 Al and 2 Ni; C to 1 Al; Cl to 1 Al", "bonds_to_the_slab_Å": {"Ni1–Al(s)": [2.46], "Ni1–Ni(s)": [2.67, 2.68], "C2–Al(s)": [2.22], "Cl30–Al(s)": [2.27]}, "own_bonds_Å": {"Ni1–C2": 1.99, "C6–N10": 1.48, "N10–C11": 1.47, "N10–C15": 1.48, "C15–C18": 1.53, "C18–N21": 1.47, "N21–C22": 1.47, "N21–C26": 1.47, "Ni1–Cl30": 2.25}, "bader_charge_e": -0.79, "bader_charges_e": {"Ni1": 0.29, "C2": -0.51, "C6": 0.3, "N10": -0.93, "C11": 0.32, "C15": 0.32, "C18": 0.33, "N21": -0.94, "C22": 0.32, "C26": 0.32, "Cl30": -0.72}, "work_function_eV": {"clean": 4.87, "with_it": 3.77}, "d_band_centre_of_the_bonded_atoms_when_clean_eV": -1.54, "largest_move_of_a_slab_atom_Å": 0.1, "poses_and_their_eV_above_it_on_the_structures_mesh": [["Ni to 1 Al and 2 Ni; C to 1 Al; Cl to 1 Al", 0.0], ["Ni to 2 Al and 1 Ni; C to 1 Al; Cl to 1 Al and 1 Ni", 0.05], ["Ni to 2 Al and 1 Ni; C to 1 Al; Cl to 1 Al and 1 Ni", 0.11], ["Ni to 1 Al and 2 Ni; C to 1 Ni; Cl to 1 Al and 1 Ni", 0.14], ["Ni to 2 Al and 1 Ni; Cl to 1 Al and 1 Ni", 0.19]], "structure_Å": "Ni1 0.00 0.00 2.01; C2 -1.11 1.62 2.28; H3 -0.79 1.63 3.32; H4 -0.88 2.64 1.90; H5 -2.21 1.51 2.25; C6 -1.47 -2.35 3.74; H7 -1.92 -2.81 4.64; H8 -0.57 -2.91 3.46; H9 -2.19 -2.42 2.91; N10 -1.14 -0.93 3.98; C11 -2.39 -0.26 4.35; H12 -3.10 -0.31 3.52; H13 -2.85 -0.75 5.23; H14 -2.22 0.80 4.60; C15 -0.14 -0.83 5.06; H16 0.64 -1.58 4.87; H17 -0.61 -1.10 6.03; C18 0.51 0.55 5.21; H19 1.04 0.58 6.18; H20 -0.27 1.32 5.27; N21 1.41 0.90 4.10; C22 1.64 2.34 4.02; H23 2.29 2.56 3.17; H24 2.12 2.73 4.94; H25 0.69 2.88 3.88; C26 2.72 0.24 4.26; H27 2.61 -0.84 4.39; H28 3.26 0.66 5.13; H29 3.32 0.41 3.35; Cl30 1.36 -1.77 2.25; Al(s) -0.88 1.27 0.09; Ni(s) -0.94 -1.21 -0.18; Ni(s) 1.47 0.51 -0.17; Al(s) 1.47 -2.06 0.00"}, "notes_on_the_results": {"doubts": ["It is 0.14 eV higher in rev-vdW-DF2 in the lowest pose found with no bond past the usual limit."]}, "run_times": ["a search for a fragment's poses with the learned potential PET-MAD (142 atoms): 1,289 s on 16 vCPUs (Intel Xeon).", "relaxations with a learned potential, and not DFT (142 atoms): 39 s on one shared H100.", "rev-vdW-DF2 relaxation of a slab, 6 runs (112 to 142 atoms): 39 to 1,693 s each on 16 vCPUs (AMD EPYC, Intel Xeon).", "rev-vdW-DF2 single point on a slab, with a search for lower electronic states, 4 runs (112 to 142 atoms): 30 to 714 s each on 16 vCPUs (AMD EPYC, Intel Xeon).", "r²SCAN+rVV10 single point on a slab, with a search for lower electronic states, 2 runs (112 to 142 atoms): 181 to 434 s each on 16 vCPUs (AMD EPYC, Intel Xeon).", "optB88-vdW single point on a slab, with a search for lower electronic states, 2 runs (112 to 142 atoms): 49 to 121 s each on 16 vCPUs (AMD EPYC, Intel Xeon).", "RPBE single point on a slab, with a search for lower electronic states, 2 runs (112 to 142 atoms): 39 to 101 s each on 16 vCPUs (AMD EPYC, Intel Xeon).", "rev-vdW-DF2 force constants of an adsorbate by finite differences in the DFT code, 5 runs (142 atoms): 908 to 2,374 s each on 16 vCPUs (AMD EPYC, Intel Xeon)."]}